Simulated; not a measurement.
{"formula": "La2ZnIn", "space_group": "Fm-3m", "property": "relaxed structure and formation energy", "method": {"name": "r²SCAN", "program": "dft", "known_error": "On alloys and other crystals with few anions or none in our tests, it missed measured formation enthalpies by 0.05 eV per atom and volumes by 1.5% on average. Its competing phases and elements may have used any of our builds. Put on one zero, their energies agreed within 0.13 meV per atom in nine of ten, but about one magnetic run in fifty ended in another state."}, "notes": ["A learned potential took the relaxation's first steps, and DFT finished it. No distortion of lower symmetry was looked for, except any that an order of spins or orbitals brings, so the crystal may be unstable against one.", "The hull is built from a list of measured and predicted phases of these elements, in the same method. Most of those were relaxed by a learned potential and then loosely by DFT, which in a few left the potential's cell as it was.", "The states at the Fermi level are averaged over about 0.1 eV.", "The formation energy is relative to double hcp La, hcp Zn and tetragonal In."], "caution": "Some of these results are doubtful; see the notes after them.", "values": {"formation_energy_eV_per_atom": -0.474, "energy_above_hull_meV_per_atom": 32, "cohesive_energy_eV_per_atom": 3.41, "band_gap_eV": 0.0, "states_at_fermi_level_per_eV_per_atom": 0.79, "unenhanced_sommerfeld_coefficient_mJ_per_K2_per_mol_of_atoms": 1.87, "density_g_per_cm3": 6.5, "volume_Å3_per_atom": 29.23, "magnetic_order": "ferromagnetic", "kind_of_order_is_decided_in_this_method": false, "net_moment_μB_per_formula_unit": 0.69, "dimensions_of_bonding": 3, "is_polar": false, "nearest_neighbours_Å": {"La–In": 3.36, "La–Zn": 3.36}, "neighbours": {"La": "4 Zn at 3.36 Å, 4 In at 3.36 Å and 6 La at 3.88 Å", "Zn": "8 La at 3.36 Å [cube]", "In": "8 La at 3.36 Å [cube]"}, "shortest_distances_of_other_pairs_Å": {"Zn–In": 3.88}, "lowest_mixture_of_other_formulas": [{"formula": "La5In3", "space_group": "I4/mcm", "share_of_atoms": 0.5, "formation_energy_eV_per_atom": -0.547, "structure_is_by_analogy": true}, {"formula": "LaZn2", "space_group": "Imma", "share_of_atoms": 0.375, "formation_energy_eV_per_atom": -0.4, "structure_is_from": "the Materials Project"}, {"formula": "LaIn", "space_group": "I4/mmm", "share_of_atoms": 0.125, "formation_energy_eV_per_atom": -0.66, "structure_is_from": "our own calculations"}], "energy_above_that_mixture_meV_per_atom": 32}, "structure": {"cell": {"a": 7.762}, "sites": [["La", "8c", 0.25, 0.25, 0.25], ["Zn", "4a", 0, 0, 0], ["In", "4b", 0.5, 0.5, 0.5]], "relaxed_in": "r²SCAN", "before_relaxation": {"source": "a calculated one from the Alexandria database", "space_group": "Fm-3m", "cell": {"a": 7.753}, "sites": [["La", "8c", 0.25, 0.25, 0.25], ["Zn", "4a", 0, 0, 0], ["In", "4b", 0.5, 0.5, 0.5]]}}, "notes_on_the_results": {"notes": ["Another structure of this formula, one from Alexandria in space group P4/mmm, lies 12 meV per atom below the crystal. That structure has a formation energy of −0.485 eV per atom and 28.7 Å³ per atom, and is listed with 4 atoms in its primitive cell. On its own mesh of k-points, that structure's gap is zero in r²SCAN.", "The relaxed crystal is itself among the listed phases, one built by analogy with a form of Pm₂ZnIn.", "The magnetic order is undecided, since the lowest states are too close to rank with confidence. DFT often gives a metal weak moments that the real one lacks, so this one's may not be real."]}, "run_times": {"relaxation_and_ground_state": ["The learned potential PET-MAD, first guess at the structure, which DFT may not use (4 atoms): 12 s on 4 vCPUs (Intel Xeon).", "r²SCAN single point, 10 runs: from 5 s (4 atoms, 7×7×7 k-mesh, spin-polarised, light settings) to 24 s (8 atoms, 216 k-points, spin-polarised, light settings) on 4 vCPUs, summing to 2.2 min.", "r²SCAN relaxation, 2 runs (4 atoms, 4 steps): 7 s (7×7×7 k-mesh, spin-polarised) and 10 s (12×12×12 k-mesh) on 4 vCPUs (AMD EPYC).", "r²SCAN relaxation (4 atoms, 12×12×12 k-mesh, spin-polarised, 4 steps): 27 s on 16 vCPUs (Intel Xeon).", "r²SCAN single point with band energies (4 atoms, 12×12×12 k-mesh, bands at 72 k-points, spin-polarised): 23 s on 4 vCPUs (AMD EPYC).", "Together these used 20 vCPU-minutes."]}}